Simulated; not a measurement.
{"formula": "MnPdRuO6", "space_group": "C2/c", "property": "band gap", "method": {"name": "HSE06, without phonons or spin–orbit coupling", "program": "dft", "known_error": "In our tests on 44 magnetic insulators of 3d metals, HSE06 missed the measured gap, mostly an edge of absorption, by 0.7 eV on average, and was usually too wide."}, "notes": ["The least direct gap is taken within one spin.", "HSE06's band edges were sought on its k-mesh, at points where the ground state's bands lie at or near their edges, and where its own levels pointed to a narrower gap. So a place that symmetry doesn't fix is usually taken from those bands, and is only rough.", "An atomic sphere holds only a third to three quarters of a 4d or 5d ion's spin.", "Coordinates of k are in the reciprocal axes of the conventional cell.", "The remaining notes are on the crystal's structure and ground state.", "r²SCAN+U can choose the wrong magnetic order, or give one to a crystal that really has none.", "With a U, an order of the d orbitals can distort a crystal far more than it really does."], "caution": "Some of these results are doubtful; see the notes after them.", "values": {"band_gap_eV": 1.53, "gap_type": "indirect", "valence_top_at": "near k = (0.29, 0.99, 0.01)", "conduction_bottom_at": "zone-boundary point k = (0.5, 0.5, −0.5)", "least_direct_gap_eV": 1.66, "least_direct_gap_at": "near k = (0.44, 0.08, −0.25)", "sizes_of_the_largest_moments_within_atomic_spheres_μB": {"Mn": 3.34, "Ru": 1.5, "O": 0.17}}, "structure": {"cell": {"a": 5.107, "b": 8.531, "c": 8.714, "beta": 93.69}, "sites": [["Mn", "4a", 0, 0, 0], ["Pd", "4e", 0, 0.331, 0.25], ["Ru", "4e", 0, 0.6646, 0.25], ["O", "8f", 0.1416, 0.4971, 0.6292], ["O", "8f", 0.1565, 0.1705, 0.6262], ["O", "8f", 0.1676, 0.1659, 0.124]], "relaxed_in": "r²SCAN+U (U = 1.7 eV on Mn)", "starting_structure": "a calculated one from the Alexandria database"}, "ground_state": {"method": "r²SCAN+U", "program": "dft", "energy_above_hull_meV_per_atom": 98, "band_gap_eV": 0.41, "magnetic_order": "ferrimagnetic", "kind_of_order_is_decided_in_this_method": false}, "notes_on_the_results": {"notes": ["Both edges belong to the majority spin.", "HSE06 can hold up moments and open a false gap in a compound of a 4d or 5d metal that is really a metal, as many ruthenates and molybdates are.", "The remaining notes are on the crystal's structure and ground state.", "The crystal's relaxation began in space group P-31c with 18 atoms in the primitive cell, and didn't keep that symmetry.", "The magnetic order is undecided, since the states that were compared may fill their orbitals differently.", "The ground state leaves out spin–orbit coupling, which is strong on Ru, and can change or remove the moments, and with them the order and any gap."]}, "run_times": {"this_property": ["HSE06 single point with band energies (18 atoms, 45 k-points, bands at 14 k-points, spin-polarised): 43 s on 16 vCPUs (AMD EPYC)."]}}